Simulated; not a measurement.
{"formula": "CoVO4", "space_group": "Cmcm", "property": "lattice thermal conductivity", "of": {"temperature_K": 600}, "method": {"name": "the phonons' Boltzmann equation with three-phonon, four-phonon and isotope scattering, and wave-like tunnelling between branches, on forces from r²SCAN+U", "program": "The DFT code, phono3py 4.13 and FourPhonon 1.3, with our own scripts for the force constants", "known_error": "In our test of r²SCAN near 300 K on 44 crystals that are bonded in three dimensions, it lay typically 13% above single crystals' measured values and 50% above polycrystals', and one in ten was off by a factor of 2."}, "notes": ["The conductivity is a mean over directions, for the perfect lattice as it is at 0 K, whether or not that survives to this temperature.", "The force constants were fitted to the forces in 118 randomly displaced supercells, with Born charges found by perturbation theory with r²SCAN+U.", "The strongest bonds set the cubic forces' share, which says little of a loosely held atom.", "The carriers' medians are weighted by the heat that each mode carries, and that of the free path needn't be the product of the other two. These medians follow whichever modes still carry the heat, so more scattering can raise them.", "Branches are counted from the lowest at each wavevector.", "The phonons' mesh has 810 wavevectors, and a listed mode's share of the heat is that of all its equivalent wavevectors together. The modes nearest Γ also stand for the longer waves that the mesh misses, so their shares, and those of the lowest frequencies, depend on the mesh.", "Tunnelling between branches is in the conductivity, and is left out of the shares of the heat and of the medians.", "The crystal is taken as perfectly ordered, and any mixing of its elements on one kind of site, as in a solid solution, would usually lower the conductivity, and greatly if their masses differ widely.", "An element's sites are numbered in the order in which the structure lists them.", "Wavevectors q are in the reciprocal axes of the conventional cell.", "The remaining notes are on the crystal's structure and ground state.", "In a compound of low-spin Fe, Co or Ni without moments, the gap in r²SCAN+U can be too wide as well as too narrow."], "caution": "The crystal's structure or ground state is in some doubt; see the notes after the results.", "structure": {"cell": {"a": 5.451, "b": 8.128, "c": 5.763}, "sites": [["Co", "4a", 0, 0, 0], ["V", "4c", 0, 0.3536, 0.25], ["O", "8f", 0, 0.2306, 0.0228], ["O", "8g", 0.2308, 0.9828, 0.25]], "relaxed_in": "r²SCAN+U (U = 2.3 eV on Co and 1 eV on V)", "starting_structure": "a calculated one from the Materials Project"}, "values": {"conductivity_W_per_m_K": 15, "conductivity_by_axis_W_per_m_K": {"a": 15, "b": 14, "c": 17}, "isotopically_pure_conductivity_W_per_m_K": 15, "conductivity_in_100_nm_grains_W_per_m_K": 10, "conductivity_by_axis_within_one_100_nm_grain_W_per_m_K": {"a": 9.7, "b": 9.7, "c": 12}, "frequency_below_which_heat_is_carried_in_100_nm_grains_cm-1": {"50%": 126, "90%": 314}, "percent_of_heat_by_the_lowest_three_branches_in_100_nm_grains": 65, "lattice_thermal_diffusivity_mm2_per_s": 4.5, "isochoric_heat_capacity_MJ_per_m3_K": 3.47, "heat_carriers": {"median_free_path_nm": 36, "median_speed_km_per_s": 3.8, "median_lifetime_ps": 8.4, "percent_of_heat_capacity_that_carries_half_the_heat": 1.5}, "frequency_below_which_heat_is_carried_cm-1": {"50%": 103, "90%": 283}, "percent_of_heat_by_frequency_cm-1": {"0 to 50": 18, "50 to 100": 30, "100 to 150": 25, "150 to 200": 9, "200 to 250": 4, "250 to 300": 6, "300 to 350": 4, "over 350": 4}, "percent_of_heat_by_branch": {"1": 25, "2": 29, "3": 22, "4": 4, "5": 3, "6": 2, "7 to 36": 15}, "modes_that_carry_the_most_heat": [{"branch": 3, "at": "q = (0, 0, 1/9)", "equivalent_wavevectors": 2, "frequency_cm-1": 43, "speed_km_per_s": 6.6, "lifetime_ps": 60, "percent_of_heat": 2.2}, {"branch": 2, "at": "q = (1/9, 0, 1/9)", "equivalent_wavevectors": 4, "frequency_cm-1": 40, "speed_km_per_s": 4.3, "lifetime_ps": 69, "percent_of_heat": 2.0}, {"branch": 2, "at": "q = (1/9, 1/5, 1/9)", "equivalent_wavevectors": 8, "frequency_cm-1": 53, "speed_km_per_s": 4.3, "lifetime_ps": 31, "percent_of_heat": 1.7}, {"branch": 1, "at": "q = (0, 0, 1/9)", "equivalent_wavevectors": 2, "frequency_cm-1": 25, "speed_km_per_s": 3.9, "lifetime_ps": 130, "percent_of_heat": 1.7}, {"branch": 3, "at": "q = (1/9, 0, 0)", "equivalent_wavevectors": 2, "frequency_cm-1": 53, "speed_km_per_s": 7.7, "lifetime_ps": 30, "percent_of_heat": 1.6}, {"branch": 3, "at": "q = (0, 1/5, 0)", "equivalent_wavevectors": 2, "frequency_cm-1": 52, "speed_km_per_s": 6.2, "lifetime_ps": 35, "percent_of_heat": 1.6}, {"branch": 3, "at": "q = (1/9, 1/5, 1/9)", "equivalent_wavevectors": 8, "frequency_cm-1": 85, "speed_km_per_s": 6.5, "lifetime_ps": 12, "percent_of_heat": 1.6}, {"branch": 1, "at": "q = (1/9, 0, 0)", "equivalent_wavevectors": 2, "frequency_cm-1": 25, "speed_km_per_s": 3.6, "lifetime_ps": 130, "percent_of_heat": 1.5}], "heat_capacity_weighted_anharmonic_linewidth_percent_of_frequency": 1.9, "cubic_forces_at_classical_thermal_displacements_percent_of_harmonic": 19, "four_phonon_percent_of_heat_carrying_phonons_scattering": 5, "tunnelling_percent_of_conductivity": 3}, "ground_state": {"method": "r²SCAN+U", "program": "dft", "energy_above_hull_meV_per_atom": 38, "magnetic_order": "none"}, "notes_on_the_results": {"notes": ["The conductivity would be 5% higher without four-phonon scattering, and unchanged in the relaxation-time approximation.", "Our own correction for the longest sound waves, which phono3py's mesh samples poorly, gives 10% of the conductivity.", "The grains' walls are taken to scatter every phonon. The conductivity in grains includes 0.41 W/(m K) of tunnelling, which was calculated again with the walls' scattering added to the modes' widths. The values by axis within one grain include tunnelling.", "By the fitted force constants, the lowest optical mode at Γ is 182 cm⁻¹, moving the atoms mostly along c, with 51% of its kinetic energy on V and 49% on O (48% on O1); and the lowest mode of the waves that double the cell, at q = (1/2, 1/2, 0), is 101 cm⁻¹, with 37% of its kinetic energy on Co, 36% on O (20% on O1 and 16% on O2) and 27% on V. A mode can be low because its atoms are heavy, so these shares needn't show which atom is held most loosely.", "A separate calculation of its harmonic spectrum, by frozen waves, found no imaginary mode at its own wavevectors.", "The remaining notes are on the crystal's structure and ground state.", "Only estimates put some other structures of this formula higher, so one may still be lower. They rest partly on a stored DFT result in the DFT code's r²SCAN+U+rVV10, shifted by a fit to the scale of the DFT code's r²SCAN+U, and partly on a structure that a learned potential relaxed, and DFT didn't."]}, "run_times": {"this_property": ["Drawing of randomly displaced supercells: 2 s on 4 vCPUs (AMD EPYC).", "r²SCAN+U single point, 104 runs: from 6 s (48 atoms, 12 k-points) to 38 s (60 atoms, 9 k-points) on 16 vCPUs, summing to 22 min.", "r²SCAN+U single point, 18 runs (36 atoms): from 22 s (12 k-points) to 37 s (18 k-points) on 4 vCPUs (Intel Xeon), summing to 9.3 min.", "r²SCAN+U DFPT permittivity and Born charges with their ground state (12 atoms, 128 k-points, further k-points of its own for the field's response): 13 s on 16 vCPUs (AMD EPYC).", "phono3py and FourPhonon, phonon Boltzmann transport with three-phonon scattering and randomly sampled four-phonon processes, after a fit of force constants to given forces (12 atoms, 810 three-phonon q-points): 3.6 min on 16 vCPUs (AMD EPYC).", "Together these used 7.5 vCPU-hours."]}}